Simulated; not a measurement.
{"formula": "KCaRhCl6", "space_group": "P-31c", "property": "band gap", "method": {"name": "HSE06, without phonons or spin–orbit coupling, but for the values that name the coupling", "program": "dft", "known_error": "In our tests on 13 compounds of Ru, Rh or Os without moments, to which it gave under 2.3 eV, HSE06's gap was always wider than the measured one, by 0.35 eV on average."}, "notes": ["If this gap lies between the filled and the empty d levels of Rh, excitations within that shell can absorb light far below it.", "HSE06's band edges were sought on its k-mesh, at points where the ground state's bands lie at or near their edges, and where its own levels pointed to a narrower gap. So a place that symmetry doesn't fix is usually taken from those bands, and is only rough.", "Coordinates of k are in the reciprocal axes of the conventional cell."], "values": {"band_gap_eV": 3.69, "gap_type": "direct", "valence_top_at": "near k = (0.56, −0.11, 0.22)", "conduction_bottom_at": "near k = (0.56, −0.11, 0.22)", "least_direct_gap_eV": 3.69, "band_gap_with_spin_orbit_eV": 3.65}, "structure": {"cell": {"a": 6.645, "c": 12.974}, "sites": [["K", "2b", 0, 0, 0], ["Ca", "2c", "1/3", "2/3", 0.25], ["Rh", "2d", "2/3", "1/3", 0.25], ["Cl", "12i", 0.0419, 0.3858, 0.6428]], "relaxed_in": "r²SCAN+rVV10", "starting_structure": "a calculated one from the Alexandria database"}, "ground_state": {"method": "r²SCAN+rVV10", "program": "dft", "energy_above_hull_meV_per_atom": 45, "band_gap_eV": 2.3, "magnetic_order": "none"}, "notes_on_the_results": {"notes": ["The conduction bands are as low at M, to within 0.01 eV.", "The gap with spin–orbit coupling is HSE06's, less the 0.04 eV that the coupling takes from the gap in r²SCAN on this structure."]}, "run_times": {"this_property": ["HSE06 single point with band energies (18 atoms, 32 k-points, bands at 2 k-points): 55 s on 16 vCPUs (Intel Xeon).", "r²SCAN single point, 2 runs (18 atoms): 7 s (32 k-points) and 13 s (108 k-points) on 4 vCPUs (AMD EPYC).", "r²SCAN single point with band energies, 2 runs (18 atoms, 32 k-points): 12 s (bands at 43 k-points) and 16 s (bands at 31 k-points) on 16 vCPUs (Intel Xeon).", "r²SCAN+SOC single point with band energies (18 atoms, 32 k-points, with a search for the band edges over many further k-points): 24 s on 16 vCPUs (Intel Xeon).", "Together these used 30 vCPU-minutes.", "Of these, the runs added for a study of the band edges with spin–orbit coupling (methods run: r²SCAN, r²SCAN+SOC) used 15 vCPU-minutes.", "A calculation may also rest on runs that weren't added for it."]}}